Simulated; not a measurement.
{"formula": "Ba2YPdO6", "space_group": "Fm-3m", "property": "magnetic ordering temperature, exchange couplings and magnons", "method": {"name": "r²SCAN linear response, with a classical Monte Carlo", "program": "The DFT code and UppASD 6.0.2"}, "notes": ["These values belong to the calculated collinear order, which may well not be the real one, and another order would have others.", "The spins are turned slightly, with all the electrons free to relax, and the energy is mapped on E = −Σ J e·e over pairs of unit vectors, so a positive J favours parallel spins.", "The Curie–Weiss temperature is much rougher than an ordering temperature, and can have the wrong sign where couplings compete.", "A coupling's neighbours are the number of such pairs that an atom of its first site has, on average.", "The remaining notes are on the crystal's structure and ground state.", "Without a U, r²SCAN can turn an insulating oxide or halide with moments into a metal.", "r²SCAN can give a metal moments that are too large, or that the real one lacks, and can choose the wrong order."], "caution": "Some of these results are doubtful; see the notes after them.", "structure": {"cell": {"a": 8.346}, "sites": [["Ba", "8c", 0.25, 0.25, 0.25], ["Y", "4a", 0, 0, 0], ["Pd", "4b", 0.5, 0.5, 0.5], ["O", "24e", 0.2637, 0, 0]], "relaxed_in": "r²SCAN", "starting_structure": "a calculated one from the Alexandria database"}, "values": {"curie_temperature_K": 166, "mean_field_temperature_K": 207, "curie_weiss_temperature_K": 207, "model_keeps_the_order": true, "magnon_bandwidth_meV": 141, "spin_wave_stiffness_meV_Å2": 624, "exchange_stiffness_pJ_per_m": 1.7, "mean_spins_with_what_they_induce_μB": {"Pd": 1.0}, "chief_couplings": [{"pair": "Pd–Pd", "distance_Å": 5.9, "neighbours": 12, "J_meV": 4.33}, {"pair": "Pd–Pd", "distance_Å": 8.35, "neighbours": 6, "J_meV": 0.44}, {"pair": "Pd–Pd", "distance_Å": 10.22, "neighbours": 24, "J_meV": -0.06}]}, "ground_state": {"method": "r²SCAN", "program": "dft", "energy_above_hull_meV_per_atom": 18, "magnetic_order": "ferromagnetic"}, "notes_on_the_results": {"notes": ["An oxide or a halide without a gap is often a false metal, whose couplings can be far from the real crystal's.", "In this calculation it is a metal. The moment on O (0.11 μB) counts as induced, and not as a spin. Induced moments are by Hirshfeld's partitioning.", "All of one atom's couplings add up to: Pd +53.5 meV. The model fades them out between 12 and 24 Å, and each sum is of the faded ones, though the chief couplings are given whole.", "In the model this order is stable against every small turn, so no spiral, canting or other order lies lower.", "Moments this small change their size as they turn, which the model leaves out, so the temperatures may be wrong by a factor of two or more.", "The magnons are from linear spin-wave theory without anisotropy. The higher magnons would be broadened by the electrons' spin flips. The model holds these small moments at a fixed size, so its magnons may be far off.", "The response is on a k-mesh of 729 points, with a smearing of 0.1 eV.", "A metal's distant couplings converge slowly. In our test on 142 metals of up to 16 atoms, by the force theorem, a k-mesh 1.5 times as fine, with the couplings faded out by 36 Å, changed the mean-field temperature by a median 1%. It changed those stiffnesses and magnon speeds that we would give as values by a median 3%, and one in ten by over 14%, and it reversed the order's stability against small turns in 9 of the metals.", "The remaining notes are on the crystal's structure and ground state.", "The Pd ions lie on a symmetry axis and, by a rough count from the net moment, may have their d level partly filled. Uniform strains that split it led to no clearly lower state, but no run started from a Jahn–Teller distortion that alternates from ion to ion. So r²SCAN could have missed a gap that needs such a distortion, or an order of the orbitals or charges."]}, "run_times": {"this_property": ["r²SCAN single point with exchange couplings (10 atoms, 9×9×9 k-mesh, spin-polarised): 9.0 min on 4 vCPUs (Intel Xeon).", "UppASD, classical Heisenberg Monte Carlo temperature scan with the model's ground state and spin waves (1 spin and 190 couplings per cell, supercells of some thousands of spins): 3.0 min on 2 vCPUs (AMD EPYC).", "Together these used 42 vCPU-minutes."]}}